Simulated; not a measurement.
{"formula": "Ba4Cu3TiO9", "space_group": "Pm-3n", "property": "electric field gradients and quadrupole couplings", "method": {"name": "r²SCAN+U (U = 3 eV on Cu and 1.4 eV on Ti)", "program": "dft", "known_error": "In our tests on 74 crystals, none a known magnet or with a U, 83 quadrupole couplings lay typically 10% from the measured ones, but small ones can be far off, and in four salts with nearly degenerate d orbitals Fe's Mössbauer splittings were mostly 1.6 to 3 times too large."}, "notes": ["The gradients are for atoms at rest. Vzz is the tensor's principal value of largest size. A coupling is the size of eQVzz/h, for the isotope's tabulated quadrupole moment Q (Stone, IAEA, INDC(NDS)-0833, 2021). A site's number counts its element's sites in the structure's order.", "The gradients are those of the magnetic state, whose order, uneven filling of the orbitals or slight distortion can give a site a gradient or an asymmetry that the structure's symmetry forbids. Where it makes a site's atoms differ, the largest is given. An NQR line leaves out the hyperfine field of that order, which would split it.", "The remaining notes are on the crystal's structure and ground state.", "In our tests on ten oxides and oxychlorides of divalent Cu, the gap in r²SCAN with a U missed measured ones by 0.4 eV on average, and was from 1.0 too narrow to 0.4 too wide.", "r²SCAN+U can choose the wrong magnetic order, or give one to a crystal that really has none."], "caution": "The crystal's structure or ground state is in some doubt; see the notes after the results.", "structure": {"cell": {"a": 7.892}, "sites": [["Ba", "8e", 0.25, 0.25, 0.25], ["Cu", "6b", 0, 0.5, 0.5], ["Ti", "2a", 0, 0, 0], ["O", "6c", 0.25, 0, 0.5], ["O", "12f", 0.2528, 0, 0]], "relaxed_in": "r²SCAN+U (U = 3 eV on Cu and 1.4 eV on Ti)", "starting_structure": "a calculated one from the Materials Project"}, "values": {"sites": {"Ba": {"Vzz_1e21_V_per_m2": -14.4, "asymmetry": 0.0, "isotope": "137Ba", "quadrupole_coupling_size_MHz": 82.1, "highest_NQR_line_MHz": 41.0}, "Cu": {"Vzz_1e21_V_per_m2": -2.96, "asymmetry": 0.1, "Vzz_axis": "along ⟨100⟩", "isotope": "63Cu", "quadrupole_coupling_size_MHz": 15.8, "highest_NQR_line_MHz": 7.89}, "Ti": {"Vzz_1e21_V_per_m2": 0.0}, "O1": {"Vzz_1e21_V_per_m2": 11.9, "asymmetry": 0.0, "isotope": "17O", "quadrupole_coupling_size_MHz": 7.36, "highest_NQR_line_MHz": 2.21}, "O2": {"Vzz_1e21_V_per_m2": 7.61, "asymmetry": 0.3, "isotope": "17O", "quadrupole_coupling_size_MHz": 4.71, "highest_NQR_line_MHz": 1.39}}}, "ground_state": {"method": "r²SCAN+U", "program": "dft", "energy_above_hull_meV_per_atom": 20, "magnetic_order": "antiferromagnetic"}, "notes_on_the_results": {"notes": ["Among the atoms of Cu, Vzz lies along 3 different directions.", "By Löwdin's projections, Cu's d orbitals hold 9.34 electrons, and dxy + dx²−y² − (dxz + dyz)/2 − dz² is −0.50, with z along the axis of Vzz. These counts move charge from anions to cations, so they compare only between sites with like neighbours, and to about 0.03 electron. A positive imbalance makes Vzz more positive, but uneven p orbitals, which aren't counted, often outweigh it.", "The remaining notes are on the crystal's structure and ground state.", "The electrons with a U may settle in several states, and this is the lowest that a search found in this cell."]}, "run_times": {"this_property": ["r²SCAN+U single point with electric field gradients (34 atoms, 5×5×5 k-mesh, spin-polarised): 31 s on 16 vCPUs (AMD EPYC).", "r²SCAN+U single point (34 atoms, 5×5×5 k-mesh, spin-polarised): 37 s on 16 vCPUs (AMD EPYC).", "Together these used 18 vCPU-minutes."]}}